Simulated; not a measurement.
{"formula": "In5Sn2Bi", "space_group": "Pbam", "property": "relaxed structure and formation energy", "method": {"name": "r²SCAN", "program": "dft", "known_error": "On alloys and other crystals with few anions or none in our tests, it missed measured formation enthalpies by 0.05 eV per atom and volumes by 1.5% on average. Its competing phases and elements may have used any of our builds. Put on one zero, their energies agreed within 0.13 meV per atom in nine of ten, but about one magnetic run in fifty ended in another state."}, "notes": ["The hull is built from a list of measured and predicted phases of these elements, in the same method. Most of those were relaxed by a learned potential and then loosely by DFT, which in a few left the potential's cell as it was.", "Without spin–orbit coupling, which lowers free atoms of Tl, Pb, Bi and Po, the cohesive energy is too high.", "The states at the Fermi level are averaged over about 0.1 eV.", "A label such as In1 counts that element's sites, in the structure's order.", "The formation energy is relative to tetragonal In, grey Sn and rhombohedral Bi.", "Our list of phases has no other structure of this formula, so none was compared.", "r²SCAN puts grey tin, the reference for Sn, about 0.1 eV per atom too far below white tin, the metal (against the real difference in Mehl et al., arXiv:2010.07168). So a metal's formation energy can be about 0.1 eV too high for each Sn atom, as our fit to measured intermetallics also finds, with a wide scatter. That changes its energy above the hull only where elemental Sn is a competing phase."], "caution": "Some of these results are doubtful; see the notes after them.", "structure": {"cell": {"a": 7.338, "b": 14.038, "c": 4.511}, "sites": [["In", "2a", 0, 0, 0], ["In", "4g", -0.2015, 0.2934, 0], ["In", "4h", 0.3883, 0.8594, 0.5], ["Sn", "4h", 0.4879, 0.6469, 0.5], ["Bi", "2c", 0, 0.5, 0]], "relaxed_in": "r²SCAN", "before_relaxation": {"source": "a calculated one from the Alexandria database", "space_group": "Pbam", "cell": {"a": 6.778, "b": 13.679, "c": 4.836}, "sites": [["In", "2a", 0, 0, 0], ["In", "4g", 0.0139, 0.2495, 0], ["In", "4h", 0.2347, 0.8746, 0.5], ["Sn", "4h", 0.2431, 0.6265, 0.5], ["Bi", "2c", 0, 0.5, 0]]}}, "values": {"formation_energy_eV_per_atom": 0.055, "energy_above_hull_meV_per_atom": 86, "cohesive_energy_eV_per_atom": 2.55, "band_gap_eV": 0.0, "states_at_fermi_level_per_eV_per_atom": 0.41, "unenhanced_sommerfeld_coefficient_mJ_per_K2_per_mol_of_atoms": 0.97, "density_g_per_cm3": 7.29, "volume_Å3_per_atom": 29.04, "magnetic_order": "none", "formation_energy_with_spin_orbit_eV_per_atom": 0.055, "band_gap_with_spin_orbit_eV": 0.0, "states_at_fermi_level_with_spin_orbit_per_eV_per_atom": 0.42, "dimensions_of_bonding": 3, "is_polar": false, "nearest_neighbours_Å": {"In–Sn": 2.94, "In–Bi": 3.11}, "neighbours": {"In1": "4 Sn at 3.06 Å, 2 In at 3.63 Å and 2 Bi at 3.67 Å", "In2": "4 Sn (2 at 3.19 and 2 at 3.43 Å), 1 Bi at 3.26 Å and 5 In (2 at 3.35, 2 at 3.40 and 1 at 3.63 Å)", "In3": "2 Sn at 2.94 and 3.07 Å, 2 Bi at 3.11 Å and 4 In (2 at 3.35 and 2 at 3.40 Å)", "Sn": "8 In at 2.94 to 3.43 Å", "Bi": "8 In (4 at 3.11, 2 at 3.26 and 2 at 3.67 Å)"}, "lowest_mixture_of_other_formulas": [{"formula": "In", "space_group": "Cmce", "share_of_atoms": 0.5, "formation_energy_eV_per_atom": -0.019, "lies_below_the_elements_reference": true, "structure_is_by_analogy": true}, {"formula": "InBi", "space_group": "F-43m", "share_of_atoms": 0.25, "formation_energy_eV_per_atom": -0.087, "structure_is_from": "the Materials Project"}, {"formula": "Sn", "share_of_atoms": 0.25}], "energy_above_that_mixture_meV_per_atom": 86}, "notes_on_the_results": {"notes": ["DFT reaches this structure both by itself and after a learned potential has taken the relaxation's first steps. No distortion of lower symmetry was looked for, except any that an order of spins or orbitals brings, so the crystal may be unstable against one.", "The values with spin–orbit coupling rest on a further run, with no atom moved. All the others leave it out. The coupling's change in the states at the Fermi level is only rough, above all near a band's edge, since its tetrahedra aren't corrected for the bands' curvature.", "The crystal's relaxation moved far from the starting structure.", "The InBi in the mixture lies 63 meV per atom below a measured form, which is in space group P4/nmm (COD 9008957).", "No lower state came from starting with parallel or opposed spins."]}, "run_times": {"relaxation_and_ground_state": ["The learned potential PET-MAD, first guess at the structure, which DFT may not use (16 atoms): 18 s on 4 vCPUs (AMD EPYC).", "r²SCAN single point, 3 runs (16 atoms): from 13 s (72 k-points, light settings) to 39 s (24 k-points, spin-polarised) on 4 vCPUs, summing to 89 s.", "r²SCAN single point, 8 runs: from 11 s to 31 s (both of those: 32 atoms, 36 k-points, spin-polarised, light settings) on 16 vCPUs, summing to 2.4 min.", "r²SCAN relaxation, 9 runs (16 atoms): from 12 s (32 k-points, 7 steps) to 2.8 min (96 k-points, 17 steps) on 16 vCPUs, summing to 8.3 min.", "r²SCAN single point with band energies (16 atoms, 96 k-points, bands at 126 k-points): 30 s on 16 vCPUs (Intel Xeon).", "r²SCAN single point with density of states (16 atoms, 40 k-points, 320-point k-mesh for the density of states): 31 s on 16 vCPUs (Intel Xeon).", "r²SCAN+SOC single point with density of states (16 atoms, 40 k-points, 320-point k-mesh for the density of states): 83 s on 16 vCPUs (Intel Xeon).", "Together these used 3.6 vCPU-hours."]}}